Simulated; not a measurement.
{"formula": "La6InSb", "space_group": "P4/mmm", "property": "magnetic ground state among collinear orders", "method": {"name": "r²SCAN", "program": "dft", "known_error": "On metals with no moment on V to Ni or in an f shell in our tests, it told rightly whether a magnet has a net moment or is an antiferromagnet in 4 of 7, gave moments to 7 of 18 that have no magnetic order, and made weak magnets' moments several times too large. Its competing phases and elements may have used any of our builds. Put on one zero, their energies agreed within 0.13 meV per atom in nine of ten, but about one magnetic run in fifty ended in another state."}, "notes": ["The moments are spins alone, and a site's is that within a sphere whose radius is about 0.4 of its atom's shortest bond.", "A label such as La1 counts that element's sites, in the structure's order.", "The values with spin–orbit coupling rest on a further run, with no atom moved and the spins started along c. All the others leave it out.", "r²SCAN can give a metal moments that are too large, or that the real one lacks, and can choose the wrong order."], "caution": "Some of these results are doubtful; see the notes after them.", "structure": {"cell": {"a": 5.05, "c": 10.073}, "sites": [["La", "1a", 0, 0, 0], ["La", "1b", 0, 0, 0.5], ["La", "4i", 0, 0.5, 0.2531], ["In", "1c", 0.5, 0.5, 0], ["Sb", "1d", 0.5, 0.5, 0.5]], "relaxed_in": "r²SCAN", "starting_structure": "a calculated one from the Alexandria database"}, "values": {"magnetic_order": "ferromagnetic", "kind_of_order_is_decided_in_this_method": true, "net_moment_μB_per_formula_unit": 1.07, "magnetisation_T": 0.049, "site_moments_μB": {"La1": 0.24, "La3": 0.11}, "spin_polarisation_at_fermi_level_percent": -1, "with_spin_orbit": {"sizes_of_spin_moments_μB": {"La": {"from": 0.11, "to": 0.29}}, "net_spin_moment_μB_per_formula_unit": 1.79}, "without_it_on_the_same_k_points": {"sizes_of_spin_moments_μB": {"La": {"from": 0.1, "to": 0.29}}, "net_spin_moment_μB_per_formula_unit": 1.75}, "list_of_orders": [{"order": "parallel spins", "energy_meV_per_magnetic_atom": 0}, {"order": "spins opposed in all of the La3–La3 pairs at 4.97 Å", "energy_meV_per_magnetic_atom": 18.3}, {"order": "no moments", "energy_meV_per_magnetic_atom": 26}]}, "ground_state": {"method": "r²SCAN", "program": "dft", "energy_above_hull_meV_per_atom": 51}, "notes_on_the_results": {"notes": ["By their coarse meshes of k-points, the list's energies can be several meV off.", "The polarisation is averaged over about 0.1 eV, and is negative since it favours the minority spin.", "This is the lowest state found from 14 collinear starts. The list's distances and energies, per magnetic atom, are from rougher runs with fewer k-points, on the structure relaxed from parallel spins. With the full k-points, and relaxed only where that promised a gain, the best other state lies 8.3 meV per magnetic atom higher. Most of the moment lies outside the spheres of the atoms that count as magnetic, so these energies aren't couplings between those atoms' spins. The atoms that count as magnetic here are 1/6 of the La.", "Its states at the Fermi level have no value with spin–orbit coupling, since the ground state and the further runs with it and without it don't all have the same net moment, which may or may not be the coupling's doing."]}}